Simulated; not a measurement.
{"formula": "Sc6SnTe5", "space_group": "C2/m", "property": "Bader charges", "method": {"name": "r²SCAN+rVV10, with Bader's analysis of the density", "program": "our DFT code", "known_error": "In our tests on over 100 crystals, our DFT code's and VASP's mean charges of an element differed by 0.01 e in the median, and by about 0.3 e at most, in perchlorates, where our DFT code's match a calculation with all the electrons."}, "notes": ["A Bader charge is not an oxidation state: in a salt it's usually smaller, and in an alloy it also counts how the atoms share the space.", "Our own script averages the atoms' charges, and gives any maximum of the density on a bond between two like atoms of a non-metal or metalloid to those atoms.", "Electrons between the atoms, as in an electride, count as an atom's unless the density has a maximum there.", "The values leave out spin–orbit coupling."], "structure": {"cell": {"a": 7.178, "b": 12.454, "c": 7.187, "beta": 109.41}, "sites": [["Sc", "4i", 0.2394, 0, 0.755], ["Sc", "8j", 0.2411, 0.1614, 0.2419], ["Sn", "2a", 0, 0, 0], ["Te", "2d", 0, 0.5, 0.5], ["Te", "4g", 0, 0.3344, 0], ["Te", "4h", 0, 0.1705, 0.5]], "relaxed_in": "r²SCAN+rVV10", "starting_structure": "a calculated one from the Alexandria database"}, "values": {"mean_charges_e": {"Sc": 1.52, "Sn": -1.9, "Te": -1.45}, "mean_basin_volumes_Å3": {"Sc": 12.6, "Sn": 37.8, "Te": 38.0}}, "ground_state": {"method": "r²SCAN+rVV10", "program": "our DFT code", "energy_above_hull_meV_per_atom": 52, "magnetic_order": "none"}, "run_times": {"this_property": ["Our DFT code, r²SCAN+rVV10 single point with Bader charges (12 atoms, 288 k-points): 62 s on 16 vCPUs (Intel Xeon)."]}}